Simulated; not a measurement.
{"series": "Mg adatoms on metals' bcc (211) faces", "what_changes": "the substrate's metal", "about": "These values are gathered from the members' own records, and the series may have further members that aren't given here. A pair of members is compared in the methods that have both. The methods disagree on it if two put it in opposite orders, each by more than any stated margin, and it's otherwise too close to tell if one is within that margin. Signs are counted likewise. A percentage is null where the mean size is within the margin. Agreement between methods doesn't show that they're right.", "quantities": [{"quantity": "barrier for hopping, in the easiest direction, in eV", "methods_and_checks": ["Plane-wave PAW in the DFT code. Sites and paths were searched on a learned potential that was corrected to each member's first method, and were converged in every semilocal one, while any hybrid's values are single points. A barrier for hopping is the highest saddle on the lowest route that was found from the adatom's lowest site to a copy of it, less that site's energy. On flat faces, mostly of metals, r²SCAN+rVV10's barriers have a median error of 26% against 87 measurements, which misses our mark of 20%."], "members": [{"member": "Mo(211)", "note": "Its own record lists a doubt.", "r²SCAN+rVV10": 0.228, "PBEsol": 0.219, "RPBE": 0.21}, {"member": "W(211)", "note": "Its own record lists a doubt.", "PBEsol": 0.249, "r²SCAN+rVV10": 0.243, "RPBE": 0.233}], "agreement": {"margin": 0.02, "all methods": {"on_each_member's_sign": {"agree": 2, "disagree": 0}, "on_each_pair's_order": {"agree": 0, "disagree": 0, "too_close_to_tell": 1}}, "PBEsol against r²SCAN+rVV10": {"on_each_member's_sign": {"agree": 2, "disagree": 0}, "on_each_pair's_order": {"agree": 0, "disagree": 0, "too_close_to_tell": 1}, "mean_difference": -0.0015, "mean_absolute_difference_as_percent_of_the_mean_size": 3.2, "mean_absolute_difference_in_changes_between_members_as_percent_of_their_mean_size": null}, "RPBE against r²SCAN+rVV10": {"on_each_member's_sign": {"agree": 2, "disagree": 0}, "on_each_pair's_order": {"agree": 0, "disagree": 0, "too_close_to_tell": 1}, "mean_difference": -0.014, "mean_absolute_difference_as_percent_of_the_mean_size": 5.9, "mean_absolute_difference_in_changes_between_members_as_percent_of_their_mean_size": null}}}, {"quantity": "barrier for hopping, in any other direction, in eV", "methods_and_checks": ["Plane-wave PAW in the DFT code. Sites and paths were searched on a learned potential that was corrected to each member's first method, and were converged in every semilocal one, while any hybrid's values are single points. A barrier for hopping is the highest saddle on the lowest route that was found from the adatom's lowest site to a copy of it, less that site's energy. On flat faces, mostly of metals, r²SCAN+rVV10's barriers have a median error of 26% against 87 measurements, which misses our mark of 20%."], "members": [{"member": "Mo(211)", "note": "Its own record lists a doubt.", "r²SCAN+rVV10": 1.195, "PBEsol": 1.154, "RPBE": 1.031}, {"member": "W(211)", "note": "Its own record lists a doubt.", "PBEsol": 1.123, "r²SCAN+rVV10": 1.143, "RPBE": 0.994}], "agreement": {"margin": 0.02, "all methods": {"on_each_member's_sign": {"agree": 2, "disagree": 0}, "on_each_pair's_order": {"agree": 1, "disagree": 0}}, "PBEsol against r²SCAN+rVV10": {"on_each_member's_sign": {"agree": 2, "disagree": 0}, "on_each_pair's_order": {"agree": 1, "disagree": 0}, "mean_difference": -0.0305, "mean_absolute_difference_as_percent_of_the_mean_size": 2.6, "mean_absolute_difference_in_changes_between_members_as_percent_of_their_mean_size": 40.4}, "RPBE against r²SCAN+rVV10": {"on_each_member's_sign": {"agree": 2, "disagree": 0}, "on_each_pair's_order": {"agree": 1, "disagree": 0}, "mean_difference": -0.157, "mean_absolute_difference_as_percent_of_the_mean_size": 13.4, "mean_absolute_difference_in_changes_between_members_as_percent_of_their_mean_size": 28.8}}}, {"quantity": "adsorption energy, in eV", "methods_and_checks": ["Plane-wave PAW in the DFT code. Sites and paths were searched on a learned potential that was corrected to each member's first method, and were converged in every semilocal one, while any hybrid's values are single points. An adsorption energy is from the clean slab and the free atom, and is negative where the atom binds. Against 26 measured adsorption energies of metal atoms, nearly all on metals, r²SCAN+rVV10's median error is 26% (0.53 eV; always guessing the measured median gives 15%), and it binds too strongly in 21. That misses our mark of 10%."], "members": [{"member": "Mo(211)", "note": "Its own record lists a doubt.", "r²SCAN+rVV10": -2.68, "PBEsol": -2.569, "RPBE": -2.003}, {"member": "W(211)", "note": "Its own record lists a doubt.", "PBEsol": -2.72, "r²SCAN+rVV10": -2.863, "RPBE": -2.158}], "agreement": {"margin": 0.02, "all methods": {"on_each_member's_sign": {"agree": 2, "disagree": 0}, "on_each_pair's_order": {"agree": 1, "disagree": 0}}, "PBEsol against r²SCAN+rVV10": {"on_each_member's_sign": {"agree": 2, "disagree": 0}, "on_each_pair's_order": {"agree": 1, "disagree": 0}, "mean_difference": 0.127, "mean_absolute_difference_as_percent_of_the_mean_size": 4.6, "mean_absolute_difference_in_changes_between_members_as_percent_of_their_mean_size": 17.5}, "RPBE against r²SCAN+rVV10": {"on_each_member's_sign": {"agree": 2, "disagree": 0}, "on_each_pair's_order": {"agree": 1, "disagree": 0}, "mean_difference": 0.691, "mean_absolute_difference_as_percent_of_the_mean_size": 24.9, "mean_absolute_difference_in_changes_between_members_as_percent_of_their_mean_size": 15.3}}}]}